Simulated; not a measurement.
{"formula": "Sr4PdAu2", "space_group": "Cm", "property": "Bader charges", "method": {"name": "r²SCAN, with Bader's analysis of the density", "program": "our DFT code", "known_error": "In our tests on over 100 crystals, our DFT code's and VASP's mean charges of an element differed by 0.01 e in the median, and by about 0.3 e at most, in perchlorates, where our DFT code's match a calculation with all the electrons."}, "notes": ["Sites are numbered by element in the order of the structure's list, and are given only where an element's atoms differ by 0.05 e or more.", "A Bader charge is not an oxidation state: in a salt it's usually smaller, and in an alloy it also counts how the atoms share the space.", "Our own script averages the atoms' charges, and gives any maximum of the density on a bond between two like atoms of a non-metal or metalloid to those atoms.", "Electrons between the atoms, as in an electride, count as an atom's unless the density has a maximum there.", "The values leave out spin–orbit coupling."], "structure": {"cell": {"a": 12.304, "b": 9.455, "c": 8.303, "beta": 109.11}, "sites": [["Sr", "2a", 0, 0, 0], ["Sr", "2a", 0.0074, 0, 0.5096], ["Sr", "2a", 0.4963, 0, 0.0036], ["Sr", "2a", 0.5051, 0, 0.504], ["Sr", "4b", 0.2266, 0.2447, 0.8677], ["Sr", "4b", 0.2419, 0.2419, 0.3663], ["Pd", "2a", 0.2791, 0, 0.1406], ["Pd", "2a", 0.2931, 0, 0.6474], ["Au", "2a", 0.7841, 0, 0.6401], ["Au", "2a", 0.7844, 0, 0.1462], ["Au", "4b", 0.4445, 0.2473, 0.7248]], "relaxed_in": "r²SCAN", "starting_structure": "a calculated one from the Alexandria database"}, "values": {"mean_charges_e": {"Sr": 1.23, "Pd": -1.71, "Au": -1.6}, "charges_of_unlike_sites_e": {"Sr1": 1.25, "Sr2": 1.2, "Sr3": 1.23, "Sr4": 1.21, "Sr5": 1.31, "Sr6": 1.16, "Pd1": -1.99, "Pd2": -1.43, "Au1": -1.39, "Au2": -1.83, "Au3": -1.6}, "mean_basin_volumes_Å3": {"Sr": 24.9, "Pd": 42.4, "Au": 43.2}}, "ground_state": {"method": "r²SCAN", "program": "our DFT code", "energy_above_hull_meV_per_atom": 27, "magnetic_order": "none"}, "run_times": {"this_property": ["Our DFT code, r²SCAN single point with Bader charges (14 atoms, 243 k-points): 55 s on 16 vCPUs (Intel Xeon)."]}}